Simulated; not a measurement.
{"formula": "BaMgAu5Si2", "space_group": "P4/mmm", "property": "optical response and colour of a metal", "method": {"name": "r²SCAN", "program": "dft", "known_error": "In our tests on 21 metals, its reflectance near 633 nm missed the measured one by 4 percentage points in the median, but by 19 to 28 in copper, TiN and AuAl₂, and in an earlier test by 38 in VN."}, "notes": ["The spectrum is that of independent particles, without local fields or spin–orbit coupling. The free electrons' damping isn't calculated, but taken as 0.1 eV. The transitions between bands are smeared by 0.1 eV, and their lifetimes, which would smooth peaks and dips, are left out.", "A reflectance is a flat surface's at normal incidence, and the colour is that of its mirror reflection in daylight. They and ε are means over polarisations. The film is free-standing and has that mean ε, and the sunlight is AM1.5G. The sphere is far smaller than the wavelength, and a value for a range is a mean over photon energy.", "r²SCAN puts the filled d bands of Au too high, so any transitions from them begin too low, in a true metal by some tenths of an eV.", "The lowest plasmon is taken as the first energy at which ε₁ rises through zero with an ε₂ under 2, or under 5 if that zero is sharp. The strongest peak of energy loss can lie far higher. Over 8 eV ε₁ often grazes zero, so the plasmon can be many eV wide, and another zero could have counted. Its energy hasn't been tested against measurement."], "structure": {"cell": {"a": 4.675, "c": 9.27}, "sites": [["Ba", "1a", 0, 0, 0], ["Mg", "1b", 0, 0, 0.5], ["Au", "1c", 0.5, 0.5, 0], ["Au", "4i", 0, 0.5, 0.3345], ["Si", "2h", 0.5, 0.5, 0.2584]], "relaxed_in": "r²SCAN", "starting_structure": "a calculated one from the Alexandria database"}, "values": {"unscreened_plasma_energy_of_free_electrons_eV": 5.09, "polarisation_of_plasmon_and_onset": "none, as they are those of the mean ε", "lowest_plasmon_eV": 10.41, "interband_onset_eV": null, "reflectance_percent": {"450 nm": 55, "550 nm": 56, "633 nm": 64, "650 nm": 65}, "permittivity_at_633_nm": {"ε1": -9.5, "ε2": 16}, "interband_ε2": {"0.5 eV": 38, "0.75 eV": 21, "1 eV": 21, "1.25 eV": 21, "1.5 eV": 29, "2 eV": 14, "3 eV": 8.6, "5 eV": 4.9}, "plasmonic_quality_−ε1/ε2_at_633_nm": 0.61, "colour_CIELAB": {"L*": 81, "a*": 3, "b*": 3, "C*": 4}, "sunlight_absorbed_by_an_opaque_piece_percent": 38, "daylight_through_a_10_nm_film_percent": 30, "width_of_hyperbolic_range_eV": 0.0, "absorption_of_a_small_sphere_in_water_um2_per_um3": {"400 to 700 nm": 22, "700 to 1350 nm": 5.5}, "mean_interband_ε2_from_800_to_2500_nm": 24}, "ground_state": {"method": "r²SCAN", "program": "dft", "energy_above_hull_meV_per_atom": 76, "magnetic_order": "none"}, "notes_on_the_results": {"notes": ["The mean ε₁ first rises through zero at 1.25 eV, but with an ε₂ of 22 that is too damped to count as a plasmon. The lowest zero that is sharp, or has little loss, is the plasmon at 10.41 eV.", "Up to 8 eV, the mean ε₂ of the transitions between bands has a local peak of 29 at 1.5 eV. It is already over 1 at 0.3 eV, the lowest energy that is looked at, so no onset is given. A clear window, in which it stays under 1 just above the plasmon, is looked for only where the plasmon lies under 5 eV.", "At 633 nm, depending on the polarisation, it reflects 66% across c and 58% along c, a contrast of 8 points.", "Between 0.5 and 5 eV, a small sphere of it in water absorbs with its most prominent peak at 4.28 eV, where its cross-section for each volume is 81 μm² per μm³ and ε is −1.8 + 4.8i for the polarisation that absorbs most. The sphere's plasmon needs ε₁ near −3.5 and a small ε₂.", "From 4.48 eV to 4.90 eV, ε₁ is negative for one polarisation and positive for another, and that is the widest of several such stretches. But to count as hyperbolic it has to be larger in size than ε₂ in both, and no such range is 0.05 eV wide. Within that stretch it comes nearest at 4.72 eV, where ε is −1.1 + 5.4i across c and 0.25 + 4.9i along c."]}, "run_times": {"this_property": ["r²SCAN single point with independent-particle optics (9 atoms, 294 k-points, 147-point k-mesh for the optics, 128 bands, k·p interpolation between the k-points): 62 s on 4 vCPUs (AMD EPYC)."]}}